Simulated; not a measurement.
{"property": "segregation of a dopant, solute or vacancy to a planar fault", "host": "Zr", "host_structure": "hcp", "fault": "I2 stacking fault on (0 0 0 1)", "guest": "S on a site of Zr", "series": ["Guests on sites of Zr at the I2 stacking fault on (0 0 0 1) in hcp Zr"], "definition": "A segregation energy is that of the cell with the guest at a site, less that with it at the reference, 11.6 Å from the fault's middle. A negative one means that the fault binds the guest.", "method": "r²SCAN, with plane waves and PAW, in a fixed periodic cell of 120 sites, in which the faults lie 26 Å apart and the guest 11.2 Å from its images. The learned potential PET-MAD, which knows no charge, relaxed 12 starts, with the guest or its neighbours pushed off each site. r²SCAN relaxed every atom, from each ideal site and from a form off it, keeping each start's symmetry. The plane waves faded out smoothly about a cutoff of 330 eV, with Gaussian smearing of 0.2 eV, and energies are taken to zero width. It was relaxed on 3×3×1 k-points, and its energy is on 6×6×2. The DFT code's search for lower electronic states ran on each final structure, on the coarser mesh, and included magnetic ones. PBEsol and RPBE repeated the main sites as single points on r²SCAN's structures, at 300 and 300 eV. The structures were scaled by 0.986 for PBEsol and 1.007 for RPBE, which brings the pure host to that functional's own volume. There is no spin–orbit coupling, and no vibration or temperature. Neighbours are listed out to 3.89 Å, or to 1.22 times the nearest one's distance if that is more. As the guest left the centre of a far site, it was also pushed that way at each site where it had stayed at the centre, and the opposite way to its move at every site, and relaxed again.", "known_errors": "No segregation energy has been checked directly. The changes that they imply in an intrinsic fault's energy missed their check against four measured alloys of Cu and Ag, with 5 to 10% of solute: all fell, as measured, but the median error was 75% (8 mJ/m²), and the three of Cu fell too far. Wider or longer cells, or denser k-meshes, moved the energies of ten substitutional solutes in nonmagnetic elemental metals by 0.005 eV (5%) on average, and at most by 0.02. Larger cells weren't tried in compounds. A search with three times the starts and no symmetry changed one of 13 cases drawn at random, none of them an interstitial, by over 0.01 eV. That was Ni in TiN, by 0.06, which can leave its site in several directions. A metal's expansion is an estimate, corrected by the finer mesh's stress and a guessed stiffness, and can differ by 0.05 Å from its relaxed structure's.", "doubts": ["Some of these results are doubtful; see the notes after them."], "segregation_energy_on_the_site_nearest_the_fault's_middle_eV": {"r2SCAN": -0.431, "PBEsol": -0.277, "RPBE": -0.39}, "agreement": "The methods agree on the sign. They span 0.154, or 42% of their mean size.", "lowest_site_near_the_fault": {"height_ang": -3.88, "segregation_energy_eV": {"r2SCAN": -0.472, "PBEsol": -0.37, "RPBE": -0.349}}, "sites": [{"height_ang": -1.29, "segregation_energy_eV": {"r2SCAN": -0.431, "PBEsol": -0.277, "RPBE": -0.39}, "r2SCAN": {"without_the_guest": {"stacking": "cubic", "neighbours_ang": "6 Zr at 3.195, 6 Zr at 3.245"}, "neighbours_ang": "2 Zr at 2.758, 2 Zr at 2.773, 1 Zr at 2.824, 2 Zr at 2.914, 1 Zr at 2.959", "move_off_the_site_ang": 0.84, "segregation_on_the_coarser_mesh_eV": -0.495}}, {"height_ang": -3.88, "segregation_energy_eV": {"r2SCAN": -0.472, "PBEsol": -0.37, "RPBE": -0.349}, "r2SCAN": {"without_the_guest": {"stacking": "hexagonal", "neighbours_ang": "6 Zr at 3.195, 6 Zr at 3.245"}, "neighbours_ang": "1 Zr at 2.727, 1 Zr at 2.819, 2 Zr at 2.824, 2 Zr at 2.895, 2 Zr at 2.924, 2 Zr at 3.446", "move_off_the_site_ang": 0.42, "segregation_on_the_coarser_mesh_eV": -0.538}}, {"height_ang": -9.04, "segregation_energy_eV": {"r2SCAN": -0.001}, "r2SCAN": {"without_the_guest": {"stacking": "hexagonal", "neighbours_ang": "6 Zr at 3.185, 6 Zr at 3.245"}, "neighbours_ang": "1 Zr at 2.805, 1 Zr at 2.811, 2 Zr at 2.817, 2 Zr at 2.958, 2 Zr at 3.130, 1 Zr at 3.140, 1 Zr at 3.149", "move_off_the_site_ang": 0.38, "segregation_on_the_coarser_mesh_eV": -0.017}}, {"height_ang": -11.62, "role": "the reference", "stands_at_eV": 0.0, "r2SCAN": {"without_the_guest": {"stacking": "hexagonal", "neighbours_ang": "6 Zr at 3.187, 6 Zr at 3.245"}, "neighbours_ang": "2 Zr at 2.814, 2 Zr at 2.819, 2 Zr at 2.962, 1 Zr at 3.128, 1 Zr at 3.135, 2 Zr at 3.141", "move_off_the_site_ang": 0.38}}], "change_in_the_fault's_energy_for_each_percent_of_those_sites_mJ_per_m2": {"about": "It's an estimate for dilute guests spread at random, with no segregation. One part sums the energies on the 4 atomic planes of Zr nearest the fault, and is uncertain by about 0.4, from the reference alone. The other is from the clean fault's energies in the DFT code under biaxial strains of ±2%, as each per cent changes the lattice by −0.196%, taken as alike along all axes.", "r2SCAN": -33.3, "its_parts": {"from_the_sites": -31.7, "from_the_lattice": -1.6}}, "relaxation_volume_at_the_reference_from_the_cell's_pressure_r2SCAN_ang3": -13.9, "clean_fault_r2SCAN": {"energy_mJ_per_m2": 286, "expansion_along_the_normal_ang": 0.04, "volume_for_each_site_ang3": 23.54}, "perfect_crystal_r2SCAN": {"space_group": "P6_3/mmc (194)", "unstrained_cell_to_which_the_indices_refer": {"a_ang": 3.245, "b_ang": 3.245, "c_ang": 5.155, "alpha": 90.0, "beta": 90.0, "gamma": 120.0}, "bulk_modulus_at_fixed_shape_and_sites_GPa": 95}, "structures_r2SCAN": {"about": "The atoms are those nearest the guest, in Å from it, with z along the fault's normal.", "cell_ang": [[9.734, -5.62, 0.0], [0.0, 11.24, 0.0], [-1.622, -0.937, 25.819]], "at_a_height_of_-1.29_ang": ["S 0.000 0.000 0.000", "Zr 0.388 -1.627 2.193", "Zr -1.215 1.150 2.193", "Zr -1.131 -2.503 -0.377", "Zr -2.734 0.272 -0.377", "Zr 1.969 1.137 1.676", "Zr 2.031 -2.026 -0.513", "Zr -0.739 2.772 -0.513", "Zr -0.821 -0.474 -2.803", "Zr -2.855 -1.648 2.204", "Zr 2.382 -0.532 -3.197", "Zr 0.730 2.329 -3.197", "Zr 2.312 3.358 -0.558", "Zr 4.064 0.323 -0.558", "Zr 3.737 -1.570 2.013", "Zr 0.508 4.021 2.013", "Zr 0.707 -3.286 -3.050", "Zr -2.492 2.255 -3.050", "Zr -1.164 -0.672 4.737", "Zr -4.287 -2.475 -0.516", "Zr -1.151 -4.427 2.172", "Zr -4.409 1.217 2.172", "Zr 2.126 -0.591 4.573", "Zr 0.551 2.136 4.573", "Zr -4.152 -0.515 -3.018", "Zr -2.522 -3.338 -3.018", "Zr 2.085 -4.341 2.040", "Zr -2.716 3.976 2.040", "Zr 0.589 -5.178 -0.506", "Zr -4.190 3.099 -0.506"], "at_the_reference": ["S 0.000 0.000 0.000", "Zr 1.736 -1.000 -1.973", "Zr 1.738 -1.002 1.976", "Zr -2.812 -0.196 0.005", "Zr -1.233 2.536 0.003", "Zr -0.950 -2.804 0.002", "Zr 1.953 2.230 0.001", "Zr -1.365 -1.070 -2.603", "Zr 0.252 1.723 -2.606", "Zr -1.365 -1.078 2.614", "Zr 0.251 1.722 2.615", "Zr 2.144 -3.291 0.002", "Zr 3.924 -0.208 0.002", "Zr -2.980 1.723 -2.590", "Zr -2.979 1.724 2.599", "Zr 0.329 -3.886 -2.573", "Zr 3.530 1.667 -2.574", "Zr 0.324 -3.886 2.583", "Zr 3.528 1.665 2.581", "Zr 0.398 -0.228 4.993", "Zr 0.394 -0.220 -4.997", "Zr -4.470 2.585 0.003", "Zr -4.520 -1.085 -2.607", "Zr -1.317 4.464 -2.607", "Zr -4.523 -1.087 2.617", "Zr -1.316 4.463 2.616", "Zr -4.529 -2.934 0.002", "Zr 0.279 5.392 0.002", "Zr -2.867 -3.926 2.464", "Zr 1.969 4.450 -2.458"]}, "notes_on_the_results": {"doubts": ["The lowest form found isn't the same at every site, so a lower one may have been missed at some.", "The guest lies 0.38 Å off its site at the reference, and not every direction was tried at each site. ", "The guest made whole atomic planes slide, by up to 0.31 Å, which a lone guest couldn't do, so its energy there may be too low."]}, "run_times": ["r²SCAN relaxation of the perfect crystal, in the DFT code (2 atoms): 15 s on 8 vCPUs (AMD EPYC).", "r²SCAN relaxation of a fault, with single points of it and of the perfect crystal, in the DFT code (10 atoms): 122 s on 16 vCPUs (AMD EPYC).", "a search of a guest's sites and forms on the learned potential PET-MAD (120 atoms): 69 s on 16 vCPUs (AMD EPYC).", "r²SCAN runs of the wide cell without a guest, in the DFT code, 2 runs (120 atoms): 101 to 317 s each on 16 vCPUs (AMD EPYC, AMD EPYC 9755).", "r²SCAN relaxation and single point of a guest at one site, in the DFT code, 12 runs (120 atoms): 1,192 to 3,351 s each on 16 vCPUs (AMD EPYC, AMD EPYC 9755, Intel Xeon, Intel Xeon 6975P-C).", "PBEsol search for the perfect crystal's volume, in the DFT code (2 atoms): 27 s on 8 vCPUs (Intel Xeon).", "PBEsol single points on r²SCAN's structures, in the DFT code, 3 runs (120 atoms): 488 to 706 s each on 16 vCPUs (AMD EPYC 9755, Intel Xeon 6975P-C).", "RPBE search for the perfect crystal's volume, in the DFT code (2 atoms): 25 s on 8 vCPUs (Intel Xeon).", "RPBE single points on r²SCAN's structures, in the DFT code, 3 runs (120 atoms): 739 to 1,453 s each on 16 vCPUs (AMD EPYC 9755, Intel Xeon, Intel Xeon Platinum 8488C)."]}